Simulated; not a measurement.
{"material": "amorphous Al₀.₉B₀.₁O₁.₅ on Si", "family": "amorphous insulators on silicon, germanium and other cubic channels", "design": {"channel": "Si", "host": "Al", "guest": "B", "share": 0.1, "nitrogen": 0}, "what": "one periodic stack of amorphous Al₀.₉B₀.₁O₁.₅ and Si(001), with two interfaces", "formula": "Al49B5O97Si88", "method": "A stack is periodic, with two abrupt interfaces on Si(001), and has no native oxide, interlayer, hydrogen or fixed charge. The insulator has just enough extra anions to take the electrons of the faces' cut bonds. The insulator was melted and quenched between the faces by the learned potential PET-MAD, with every mass set to 25 u, under restraints that keep the channel whole, its back bonds free of anions, the anions apart and the film unpolarised. Then r²SCAN relaxed it for up to about eight steps at one k-point, with the channel's inner planes held, and lined up the two sides by the potentials at their atoms. The insulator's edges are medians over 6 cells of the glass alone, which PET-MAD quenched and r²SCAN relaxed. They are from PBE0 with 1/ε∞ of exact exchange, in one snapshot of PET-MAD's zero-point and 300 K vibrations. The channel's edges are HSE06's at r²SCAN's lattice, with the valence edge raised as spin–orbit coupling raises r²SCAN's. The code is our DFT code, but for the channel's lattice and spin–orbit shift and the glass's ε∞, which are VASP's.", "check_against_measurements": {"summary": "This method failed its check, against internal photoemission from one group on 12 channels and photoemission from seven groups on silicon. Between channels, a change in the insulator's conduction edge over the channel's valence edge was 0.68 eV off (root mean square), where 0.5 was allowed and predicting no change gives 0.70. A change of insulator was 0.69 eV off for electrons, against 0.64, and 0.87 for holes, against 0.92. Without silica, both were about twice as far off as predicting no change. Against internal photoemission, the conduction edges of insulators other than silica lay 0.5 eV too low on silicon, on average, and 0.5 eV too high on germanium. Barriers for holes were 0.7 eV too high on average, and Al₂O₃'s and HfO₂'s on silicon 0.9 to 2.3 eV too high. Nine of the alloy channels weren't compared, SiGe among them. The channel's gap, which the barrier for electrons subtracts, is unchecked, as are the density, the permittivity and the bonds.", "properties": {}}, "caveats": ["The potential feels no long-range field, and it sets where the ions near the interface end up, and so the interface's dipole. Melting eight pairs again in r²SCAN moved their mean barriers by up to 0.7 eV, and the standard errors leave that out.", "A stack has a gap if r²SCAN gives it over 0.3 eV at its one k-point. The others are averaged in, and the mean is unsound if they are the majority.", "By our own rule, a cell is partly crystallised if its cations' strongest Bragg peak is over half a perfect crystal's. Glassy ones have 0.15 to 0.4 of it, and some lie between.", "The hybrid's gaps of these glasses can miss those of real films by about 2 eV either way. Silica's is 9.9 eV against a measured 8.9 (Afanas'ev and Stesmans, 2000)."], "why_null": "On silicon, melts by this potential put the conduction edges of Al₂O₃, AlN and ZrO₂ 0.9 to 1.7 eV below those from internal photoemission, so such melts' barriers are left null where the cations are mostly Al or mostly Zr.", "against_photoemission": "This very pair wasn't compared. In the check's Al₂O₃ on Si, the insulator's conduction edge over the channel's valence edge is 1.37 eV below the median of 4 series of measurements (whose values span 0.6 eV), and the barrier for holes is 1.87 eV above the median of 6 series of measurements (whose values span 1.0 eV). This design may miss by another amount.", "this_stack": {"electron_barrier_ev": null, "hole_barrier_ev": null, "r2scan_gap_at_one_k_point_ev": 1.182}, "mean_of_all_stacks": {"electron_barrier_ev": null, "hole_barrier_ev": null, "percent_with_a_gap": 100.0}, "partly_crystallised": false, "strongest_bragg_peak_of_the_cations": 0.208, "mean_atom_of_the_channel_faces": {"bonds_to_insulator_anions": 2.0, "bonds_to_insulator_cations": 0.0, "bonds_along_the_face": 0.0, "share_with_under_four_bonds": 0.0}, "largest_force_left_ev_angstrom": 0.067, "quench_ps": 13.8, "structure_from_learned_potential": {"lattice_angstrom": [[10.88, 0.0, 0.0], [0.0, 10.88, 0.0], [0.0, 0.0, 31.637]], "sites_fractional": [["Si", 0.9943, 0.978, 0.4281], ["Si", 0.2756, 0.2764, 0.4281], ["Si", 0.0369, 0.5116, 0.4347], ["Si", 0.2314, 0.7306, 0.4322], ["Si", 0.5408, 0.0148, 0.43], ["Si", 0.7459, 0.2233, 0.4361], ["Si", 0.4815, 0.4816, 0.4291], ["Si", 0.7851, 0.776, 0.4253], ["Si", 0.1344, 0.38, 0.3853], ["Si", 0.383, 0.1214, 0.3906], ["Si", 0.1306, 0.8684, 0.3857], ["Si", 0.3768, 0.6277, 0.3878], ["Si", 0.6348, 0.3705, 0.3919], ["Si", 0.8836, 0.1261, 0.3882], ["Si", 0.6384, 0.8782, 0.3833], ["Si", 0.8871, 0.6172, 0.3901], ["Si", 0.0035, 0.2537, 0.3448], ["Si", 0.2547, 0.0008, 0.3455], ["Si", 0.0007, 0.747, 0.3439], ["Si", 0.2546, 0.5059, 0.3427], ["Si", 0.5048, 0.2504, 0.3461], ["Si", 0.7581, 0.0081, 0.3424], ["Si", 0.5021, 0.7524, 0.3446], ["Si", 0.7528, 0.4992, 0.3467], ["Si", 0.125, 0.125, 0.3009], ["Si", 0.375, 0.375, 0.3009], ["Si", 0.125, 0.625, 0.3009], ["Si", 0.375, 0.875, 0.3009], ["Si", 0.625, 0.125, 0.3009], ["Si", 0.875, 0.375, 0.3009], ["Si", 0.625, 0.625, 0.3009], ["Si", 0.875, 0.875, 0.3009], ["Si", 0.0, 0.0, 0.2579], ["Si", 0.25, 0.25, 0.2579], ["Si", 0.0, 0.5, 0.2579], ["Si", 0.25, 0.75, 0.2579], ["Si", 0.5, 0.0, 0.2579], ["Si", 0.75, 0.25, 0.2579], ["Si", 0.5, 0.5, 0.2579], ["Si", 0.75, 0.75, 0.2579], ["Si", 0.125, 0.375, 0.2149], ["Si", 0.375, 0.125, 0.2149], ["Si", 0.125, 0.875, 0.2149], ["Si", 0.375, 0.625, 0.2149], ["Si", 0.625, 0.375, 0.2149], ["Si", 0.875, 0.125, 0.2149], ["Si", 0.625, 0.875, 0.2149], ["Si", 0.875, 0.625, 0.2149], ["Si", 0.0, 0.25, 0.1719], ["Si", 0.25, 0.0, 0.1719], ["Si", 0.0, 0.75, 0.1719], ["Si", 0.25, 0.5, 0.1719], ["Si", 0.5, 0.25, 0.1719], ["Si", 0.75, 0.0, 0.1719], ["Si", 0.5, 0.75, 0.1719], ["Si", 0.75, 0.5, 0.1719], ["Si", 0.125, 0.125, 0.129], ["Si", 0.375, 0.375, 0.129], ["Si", 0.125, 0.625, 0.129], ["Si", 0.375, 0.875, 0.129], ["Si", 0.625, 0.125, 0.129], ["Si", 0.875, 0.375, 0.129], ["Si", 0.625, 0.625, 0.129], ["Si", 0.875, 0.875, 0.129], ["Si", 0.0032, 0.9956, 0.0839], ["Si", 0.2488, 0.2524, 0.0857], ["Si", 0.0005, 0.4961, 0.0847], ["Si", 0.2503, 0.7507, 0.0834], ["Si", 0.5011, 0.9944, 0.0866], ["Si", 0.753, 0.2527, 0.0853], ["Si", 0.4999, 0.497, 0.0854], ["Si", 0.7504, 0.7521, 0.0858], ["Si", 0.125, 0.3719, 0.0394], ["Si", 0.3746, 0.1209, 0.0464], ["Si", 0.1268, 0.8735, 0.0364], ["Si", 0.3763, 0.6197, 0.0413], ["Si", 0.6262, 0.375, 0.0414], ["Si", 0.8796, 0.1271, 0.0426], ["Si", 0.6229, 0.8707, 0.0416], ["Si", 0.8739, 0.6252, 0.0436], ["Si", 0.031, 0.2159, 0.9963], ["Si", 0.2485, 0.0191, 0.9971], ["Si", 0.0102, 0.7233, 0.9962], ["Si", 0.227, 0.5221, 0.9978], ["Si", 0.5125, 0.2258, 0.0035], ["Si", 0.7264, 0.027, 0.0038], ["Si", 0.5238, 0.7174, 0.9984], ["Si", 0.7365, 0.5191, 0.9995], ["Al", 0.8039, 0.711, 0.6326], ["Al", 0.7618, 0.9592, 0.5881], ["O", 0.8462, 0.3996, 0.6654], ["Al", 0.965, 0.1741, 0.8925], ["O", 0.0514, 0.9523, 0.8139], ["O", 0.4938, 0.1841, 0.5591], ["B", 0.0986, 0.3421, 0.6438], ["O", 0.8725, 0.845, 0.6068], ["Al", 0.5526, 0.8316, 0.5821], ["Al", 0.5212, 0.1841, 0.7006], ["Al", 0.065, 0.9656, 0.871], ["O", 0.9001, 0.3081, 0.7514], ["O", 0.2656, 0.125, 0.6943], ["O", 0.937, 0.2059, 0.8321], ["O", 0.1252, 0.8237, 0.8811], ["O", 0.2971, 0.8643, 0.6758], ["O", 0.6804, 0.882, 0.5476], ["O", 0.4633, 0.5963, 0.7397], ["Al", 0.588, 0.4704, 0.8526], ["Al", 0.6208, 0.8262, 0.4997], ["Al", 0.7455, 0.2544, 0.7464], ["O", 0.8148, 0.5698, 0.6038], ["Al", 0.2075, 0.2577, 0.7211], ["Al", 0.0884, 0.5608, 0.7736], ["O", 0.5598, 0.6942, 0.6088], ["O", 0.9368, 0.8364, 0.7427], ["Al", 0.9349, 0.3257, 0.5087], ["Al", 0.5508, 0.0485, 0.8666], ["O", 0.5262, 0.7125, 0.522], ["Al", 0.6883, 0.3612, 0.6605], ["Al", 0.2574, 0.7487, 0.8654], ["Al", 0.4335, 0.8951, 0.9274], ["O", 0.3123, 0.9494, 0.7616], ["Al", 0.7345, 0.4682, 0.5677], ["Al", 0.0014, 0.9142, 0.634], ["O", 0.2017, 0.59, 0.869], ["O", 0.2799, 0.0414, 0.5202], ["O", 0.6394, 0.1181, 0.4469], ["Al", 0.317, 0.5547, 0.7131], ["O", 0.1191, 0.6237, 0.9866], ["O", 0.5012, 0.02, 0.6963], ["Al", 0.0121, 0.2919, 0.7945], ["Al", 0.3902, 0.0662, 0.564], ["O", 0.8147, 0.4716, 0.9589], ["B", 0.2087, 0.7821, 0.6712], ["Al", 0.9594, 0.8275, 0.7979], ["Al", 0.6897, 0.9693, 0.786], ["O", 0.0798, 0.0557, 0.6172], ["O", 0.9203, 0.0146, 0.8924], ["O", 0.6976, 0.9117, 0.7332], ["O", 0.1384, 0.1167, 0.9844], ["O", 0.9979, 0.4398, 0.477], ["O", 0.3674, 0.5516, 0.6602], ["O", 0.6334, 0.6205, 0.9846], ["Al", 0.984, 0.1584, 0.5851], ["O", 0.3454, 0.7415, 0.8145], ["O", 0.7915, 0.9844, 0.9613], ["O", 0.4374, 0.1596, 0.8787], ["Al", 0.3878, 0.6001, 0.7906], ["O", 0.932, 0.956, 0.6815], ["O", 0.2986, 0.3862, 0.7069], ["O", 0.5776, 0.9559, 0.9108], ["O", 0.4817, 0.2711, 0.6545], ["O", 0.441, 0.4327, 0.6016], ["O", 0.439, 0.2661, 0.9621], ["Al", 0.7977, 0.7651, 0.7173], ["Al", 0.3437, 0.9819, 0.7085], ["O", 0.523, 0.426, 0.8982], ["Al", 0.6286, 0.9213, 0.679], ["O", 0.9049, 0.6834, 0.6755], ["O", 0.9873, 0.2567, 0.9473], ["O", 0.0075, 0.2945, 0.6153], ["O", 0.2815, 0.801, 0.4739], ["O", 0.0273, 0.6789, 0.8067], ["Al", 0.2726, 0.158, 0.8686], ["O", 0.6558, 0.399, 0.7493], ["O", 0.8138, 0.2638, 0.4792], ["O", 0.8864, 0.8791, 0.4399], ["O", 0.2673, 0.4737, 0.9515], ["O", 0.1219, 0.1179, 0.8842], ["O", 0.6203, 0.1272, 0.9906], ["Al", 0.5217, 0.2929, 0.5958], ["O", 0.736, 0.6435, 0.7447], ["O", 0.6738, 0.3524, 0.6041], ["O", 0.3702, 0.8678, 0.876], ["O", 0.8437, 0.0911, 0.5862], ["O", 0.0575, 0.0214, 0.4713], ["O", 0.3818, 0.3753, 0.4414], ["Al", 0.199, 0.4543, 0.9032], ["O", 0.4322, 0.9072, 0.5553], ["O", 0.2754, 0.049, 0.8267], ["O", 0.6276, 0.5205, 0.5348], ["O", 0.1981, 0.6738, 0.6958], ["Al", 0.7688, 0.2183, 0.842], ["O", 0.7156, 0.7417, 0.4685], ["O", 0.6466, 0.3251, 0.8281], ["O", 0.2752, 0.3181, 0.8858], ["O", 0.7016, 0.7769, 0.6708], ["Al", 0.1685, 0.0329, 0.7811], ["O", 0.4765, 0.2301, 0.7516], ["B", 0.557, 0.5937, 0.5102], ["O", 0.4672, 0.4697, 0.8112], ["O", 0.5406, 0.9664, 0.8157], ["O", 0.0353, 0.2028, 0.5334], ["Al", 0.6209, 0.55, 0.7271], ["O", 0.6843, 0.2234, 0.6947], ["O", 0.517, 0.55, 0.4725], ["Al", 0.7616, 0.7237, 0.8514], ["Al", 0.5033, 0.5638, 0.6306], ["Al", 0.0519, 0.6208, 0.6758], ["Al", 0.3544, 0.3853, 0.6505], ["O", 0.0326, 0.4556, 0.8984], ["Al", 0.9231, 0.4385, 0.6125], ["Al", 0.5382, 0.343, 0.784], ["O", 0.0759, 0.3006, 0.6881], ["B", 0.9874, 0.9373, 0.7192], ["Al", 0.0347, 0.5714, 0.8555], ["O", 0.0238, 0.5266, 0.7242], ["O", 0.7971, 0.8455, 0.8139], ["Al", 0.9511, 0.3909, 0.7069], ["O", 0.508, 0.9316, 0.4747], ["O", 0.7337, 0.1324, 0.7835], ["O", 0.8307, 0.283, 0.8919], ["O", 0.7078, 0.0832, 0.8655], ["O", 0.3245, 0.9833, 0.9549], ["O", 0.1335, 0.6233, 0.4468], ["Al", 0.7578, 0.9734, 0.9085], ["O", 0.7796, 0.8066, 0.9007], ["O", 0.6608, 0.6087, 0.8451], ["Al", 0.9041, 0.387, 0.926], ["O", 0.4582, 0.7635, 0.9558], ["O", 0.878, 0.398, 0.5568], ["O", 0.9051, 0.6597, 0.8773], ["O", 0.2195, 0.2988, 0.6321], ["B", 0.883, 0.7372, 0.9128], ["O", 0.2053, 0.2379, 0.4702], ["O", 0.0432, 0.4474, 0.8112], ["O", 0.6102, 0.5035, 0.6717], ["O", 0.9438, 0.7442, 0.9491], ["Al", 0.1466, 0.1213, 0.4998], ["Al", 0.2183, 0.1266, 0.6387], ["Al", 0.3619, 0.9027, 0.5038], ["O", 0.1076, 0.7894, 0.6445], ["Al", 0.4311, 0.3062, 0.9102], ["O", 0.0835, 0.999, 0.734], ["O", 0.1454, 0.2144, 0.7717], ["O", 0.0658, 0.4849, 0.6406], ["Al", 0.3797, 0.9135, 0.8147], ["O", 0.2472, 0.5568, 0.7663], ["O", 0.6268, 0.9465, 0.6219], ["O", 0.3366, 0.0654, 0.6139]]}, "structure_after_r2scan": {"lattice_angstrom": [[10.88, 0.0, 0.0], [0.0, 10.88, 0.0], [0.0, 0.0, 31.637]], "sites_fractional": [["Si", 0.9926, 0.9824, 0.4269], ["Si", 0.2753, 0.2834, 0.4288], ["Si", 0.0319, 0.5151, 0.4345], ["Si", 0.227, 0.7308, 0.43], ["Si", 0.5369, 0.0208, 0.4288], ["Si", 0.7418, 0.2266, 0.4345], ["Si", 0.4816, 0.4829, 0.4262], ["Si", 0.7835, 0.7818, 0.4265], ["Si", 0.1315, 0.3821, 0.3861], ["Si", 0.3782, 0.1249, 0.3911], ["Si", 0.1275, 0.8706, 0.3851], ["Si", 0.3743, 0.6286, 0.3869], ["Si", 0.6329, 0.3712, 0.3904], ["Si", 0.881, 0.1286, 0.388], ["Si", 0.6352, 0.8793, 0.3841], ["Si", 0.8822, 0.6199, 0.3913], ["Si", 0.0033, 0.2542, 0.3445], ["Si", 0.254, 0.0011, 0.3451], ["Si", 0.9985, 0.7463, 0.3439], ["Si", 0.2525, 0.505, 0.3424], ["Si", 0.5032, 0.2498, 0.3456], ["Si", 0.7568, 0.0075, 0.3425], ["Si", 0.5016, 0.7526, 0.3442], ["Si", 0.7528, 0.5002, 0.3461], ["Si", 0.125, 0.125, 0.3009], ["Si", 0.375, 0.375, 0.3009], ["Si", 0.125, 0.625, 0.3009], ["Si", 0.375, 0.875, 0.3009], ["Si", 0.625, 0.125, 0.3009], ["Si", 0.875, 0.375, 0.3009], ["Si", 0.625, 0.625, 0.3009], ["Si", 0.875, 0.875, 0.3009], ["Si", 0.0, 0.0, 0.2579], ["Si", 0.25, 0.25, 0.2579], ["Si", 0.0, 0.5, 0.2579], ["Si", 0.25, 0.75, 0.2579], ["Si", 0.5, 0.0, 0.2579], ["Si", 0.75, 0.25, 0.2579], ["Si", 0.5, 0.5, 0.2579], ["Si", 0.75, 0.75, 0.2579], ["Si", 0.125, 0.375, 0.2149], ["Si", 0.375, 0.125, 0.2149], ["Si", 0.125, 0.875, 0.2149], ["Si", 0.375, 0.625, 0.2149], ["Si", 0.625, 0.375, 0.2149], ["Si", 0.875, 0.125, 0.2149], ["Si", 0.625, 0.875, 0.2149], ["Si", 0.875, 0.625, 0.2149], ["Si", 0.0, 0.25, 0.1719], ["Si", 0.25, 0.0, 0.1719], ["Si", 0.0, 0.75, 0.1719], ["Si", 0.25, 0.5, 0.1719], ["Si", 0.5, 0.25, 0.1719], ["Si", 0.75, 0.0, 0.1719], ["Si", 0.5, 0.75, 0.1719], ["Si", 0.75, 0.5, 0.1719], ["Si", 0.125, 0.125, 0.129], ["Si", 0.375, 0.375, 0.129], ["Si", 0.125, 0.625, 0.129], ["Si", 0.375, 0.875, 0.129], ["Si", 0.625, 0.125, 0.129], ["Si", 0.875, 0.375, 0.129], ["Si", 0.625, 0.625, 0.129], ["Si", 0.875, 0.875, 0.129], ["Si", 0.0011, 0.9971, 0.0844], ["Si", 0.2465, 0.2534, 0.086], ["Si", 0.9986, 0.4976, 0.0853], ["Si", 0.2478, 0.7516, 0.0836], ["Si", 0.4989, 0.9957, 0.087], ["Si", 0.7504, 0.2547, 0.0857], ["Si", 0.4974, 0.4988, 0.0857], ["Si", 0.7477, 0.7542, 0.0861], ["Si", 0.1207, 0.3729, 0.0396], ["Si", 0.3697, 0.1205, 0.0471], ["Si", 0.1215, 0.8735, 0.037], ["Si", 0.3711, 0.6196, 0.0415], ["Si", 0.621, 0.3755, 0.0418], ["Si", 0.8752, 0.1273, 0.0434], ["Si", 0.6182, 0.8715, 0.0416], ["Si", 0.8702, 0.6254, 0.0444], ["Si", 0.025, 0.2165, 0.9977], ["Si", 0.2409, 0.0198, 0.9986], ["Si", 0.0058, 0.7225, 0.9975], ["Si", 0.2212, 0.5222, 0.9981], ["Si", 0.5065, 0.2262, 0.0047], ["Si", 0.7206, 0.0291, 0.0051], ["Si", 0.5173, 0.7184, 0.9992], ["Si", 0.73, 0.5218, 0.0014], ["Al", 0.779, 0.7145, 0.634], ["Al", 0.7354, 0.9683, 0.5915], ["O", 0.824, 0.4014, 0.667], ["Al", 0.949, 0.1745, 0.8947], ["O", 0.0322, 0.9537, 0.8151], ["O", 0.4788, 0.1739, 0.5625], ["B", 0.0744, 0.3406, 0.6447], ["O", 0.8471, 0.8469, 0.6082], ["Al", 0.5151, 0.7924, 0.5696], ["Al", 0.4998, 0.1843, 0.7034], ["Al", 0.0484, 0.9672, 0.8721], ["O", 0.8792, 0.3107, 0.753], ["O", 0.2425, 0.1242, 0.695], ["O", 0.9177, 0.208, 0.8337], ["O", 0.11, 0.8254, 0.881], ["O", 0.2737, 0.8634, 0.6778], ["O", 0.6479, 0.8821, 0.5528], ["O", 0.4397, 0.5963, 0.7403], ["Al", 0.5694, 0.4746, 0.8549], ["Al", 0.6146, 0.8401, 0.4991], ["Al", 0.724, 0.2588, 0.7491], ["O", 0.7892, 0.5703, 0.6055], ["Al", 0.1834, 0.256, 0.7218], ["Al", 0.0662, 0.5623, 0.7747], ["O", 0.529, 0.6893, 0.6092], ["O", 0.9165, 0.8361, 0.7442], ["Al", 0.9228, 0.334, 0.5086], ["Al", 0.534, 0.05, 0.8687], ["O", 0.5208, 0.7129, 0.5193], ["Al", 0.6676, 0.3608, 0.6625], ["Al", 0.2425, 0.7501, 0.8668], ["Al", 0.422, 0.8929, 0.929], ["O", 0.2912, 0.9511, 0.7633], ["Al", 0.713, 0.4653, 0.5688], ["Al", 0.977, 0.916, 0.6343], ["O", 0.1862, 0.5917, 0.8699], ["O", 0.2675, 0.0492, 0.5199], ["O", 0.6369, 0.1205, 0.447], ["Al", 0.2935, 0.5533, 0.714], ["O", 0.1143, 0.6243, 0.985], ["O", 0.4791, 0.0207, 0.7006], ["Al", 0.992, 0.2931, 0.7961], ["Al", 0.3719, 0.0585, 0.5655], ["O", 0.8053, 0.4761, 0.9598], ["B", 0.185, 0.7821, 0.6724], ["Al", 0.9402, 0.8287, 0.7994], ["Al", 0.6727, 0.9734, 0.7889], ["O", 0.0572, 0.0569, 0.6177], ["O", 0.9037, 0.0155, 0.8925], ["O", 0.6826, 0.9168, 0.736], ["O", 0.1331, 0.1193, 0.9846], ["O", 0.9896, 0.4478, 0.4779], ["O", 0.3435, 0.5472, 0.6611], ["O", 0.6286, 0.6237, 0.9856], ["Al", 0.9667, 0.1601, 0.5832], ["O", 0.327, 0.7441, 0.8152], ["O", 0.7839, 0.9896, 0.9618], ["O", 0.4208, 0.161, 0.8805], ["Al", 0.3659, 0.6018, 0.7915], ["O", 0.9137, 0.9548, 0.683], ["O", 0.2738, 0.3849, 0.7081], ["O", 0.5647, 0.9554, 0.9119], ["O", 0.4574, 0.2673, 0.6569], ["O", 0.42, 0.4249, 0.6034], ["O", 0.4298, 0.264, 0.9635], ["Al", 0.7743, 0.7692, 0.7181], ["Al", 0.3219, 0.9816, 0.71], ["O", 0.5007, 0.431, 0.8996], ["Al", 0.6171, 0.9362, 0.6824], ["O", 0.8797, 0.6847, 0.6768], ["O", 0.9752, 0.2559, 0.9487], ["O", 0.9828, 0.2939, 0.6163], ["O", 0.2771, 0.8032, 0.4716], ["O", 0.0076, 0.68, 0.8079], ["Al", 0.2563, 0.1583, 0.8708], ["O", 0.6349, 0.4033, 0.752], ["O", 0.8047, 0.2716, 0.4783], ["O", 0.8869, 0.8829, 0.4405], ["O", 0.2601, 0.4718, 0.9515], ["O", 0.1053, 0.1186, 0.8856], ["O", 0.6152, 0.1295, 0.991], ["Al", 0.502, 0.2844, 0.5986], ["O", 0.71, 0.6488, 0.7454], ["O", 0.6526, 0.3508, 0.6061], ["O", 0.3568, 0.8677, 0.8772], ["O", 0.8323, 0.0852, 0.5786], ["O", 0.0549, 0.0312, 0.4698], ["O", 0.3825, 0.3813, 0.443], ["Al", 0.1851, 0.4557, 0.9043], ["O", 0.4023, 0.8969, 0.5535], ["O", 0.2574, 0.0504, 0.8285], ["O", 0.6048, 0.5169, 0.536], ["O", 0.1752, 0.6718, 0.696], ["Al", 0.7511, 0.2217, 0.8446], ["O", 0.7168, 0.7554, 0.4717], ["O", 0.629, 0.3294, 0.8304], ["O", 0.2586, 0.3185, 0.8864], ["O", 0.6759, 0.7844, 0.6715], ["Al", 0.149, 0.0332, 0.7829], ["O", 0.4558, 0.2347, 0.7539], ["B", 0.5528, 0.5919, 0.5073], ["O", 0.4477, 0.4743, 0.8131], ["O", 0.5228, 0.9686, 0.8174], ["O", 0.0249, 0.2126, 0.5332], ["Al", 0.5979, 0.5516, 0.7286], ["O", 0.6618, 0.2281, 0.6977], ["O", 0.53, 0.5573, 0.4677], ["Al", 0.7456, 0.7256, 0.8544], ["Al", 0.4796, 0.5568, 0.6321], ["Al", 0.0268, 0.6222, 0.6766], ["Al", 0.3308, 0.3814, 0.6518], ["O", 0.0188, 0.456, 0.8994], ["Al", 0.9001, 0.4395, 0.6138], ["Al", 0.5178, 0.3462, 0.7867], ["O", 0.0518, 0.301, 0.6892], ["B", 0.9684, 0.9361, 0.7207], ["Al", 0.0191, 0.5731, 0.8572], ["O", 0.0014, 0.528, 0.7252], ["O", 0.7797, 0.8475, 0.8165], ["Al", 0.9288, 0.3923, 0.7083], ["O", 0.4991, 0.9408, 0.4751], ["O", 0.7138, 0.1364, 0.7857], ["O", 0.8154, 0.2838, 0.8943], ["O", 0.691, 0.0851, 0.8668], ["O", 0.314, 0.9821, 0.9558], ["O", 0.1304, 0.6251, 0.4468], ["Al", 0.7429, 0.9749, 0.91], ["O", 0.7662, 0.8076, 0.9036], ["O", 0.6467, 0.6097, 0.8473], ["Al", 0.892, 0.3869, 0.9281], ["O", 0.4501, 0.7602, 0.9561], ["O", 0.8588, 0.4013, 0.5575], ["O", 0.8912, 0.6617, 0.8792], ["O", 0.1955, 0.2967, 0.6331], ["B", 0.8711, 0.7391, 0.9153], ["O", 0.2031, 0.2495, 0.4712], ["O", 0.0239, 0.4484, 0.8123], ["O", 0.587, 0.5016, 0.6734], ["O", 0.9348, 0.7468, 0.9508], ["Al", 0.1373, 0.1338, 0.4991], ["Al", 0.1958, 0.1239, 0.6394], ["Al", 0.3454, 0.9147, 0.5001], ["O", 0.0835, 0.7903, 0.6458], ["Al", 0.4127, 0.3095, 0.9127], ["O", 0.0644, 0.9983, 0.7356], ["O", 0.1232, 0.214, 0.7726], ["O", 0.0417, 0.4857, 0.6416], ["Al", 0.3616, 0.9163, 0.8163], ["O", 0.2251, 0.5584, 0.7673], ["O", 0.6374, 0.9995, 0.6332], ["O", 0.3128, 0.0604, 0.6146]]}, "definitions": "The barrier for holes is the channel's valence edge less the insulator's, and that for electrons is the insulator's conduction edge less the channel's. By our own rule, the glass's valence edge passes over one filled level for every 20 anions, which in oxides usually puts it 0.2 to 0.7 eV under the highest, and with nitrogen can put it further. Its conduction edge passes over up to as many empty levels that are spread over fewer than ten atoms.", "run_times": ["r²SCAN and HSE06 on the channel's crystal in our DFT code (8 atoms): 26 s on 16 vCPUs (Intel Xeon).", "melt, quench and vibrations of the glass with PET-MAD, 6 runs (125 atoms): 1,231 to 2,042 s each on 4 vCPUs (AMD EPYC, Intel Xeon).", "r²SCAN relaxation of the glass in our DFT code, 6 runs (125 atoms): 107 to 1,003 s each on 16 vCPUs (AMD EPYC, Intel Xeon).", "levels of the glass in our DFT code, once with HSE06 and twice with dielectric-dependent PBE0, 6 runs (125 atoms): 132 to 288 s each on 16 vCPUs (AMD EPYC, Intel Xeon).", "melt and quench of the insulator on the channel with PET-MAD, 10 runs (239 atoms): 519 to 1,408 s each on 16 vCPUs (AMD EPYC, Intel Xeon).", "r²SCAN relaxation of the stack in our DFT code, 10 runs (239 atoms): 69 to 215 s each on 16 vCPUs (AMD EPYC, Intel Xeon)."]}